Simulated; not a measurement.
{"formula": "MgZr6Bi2", "space_group": "P-62m", "property": "plasma frequency and Fermi velocity", "method": {"name": "r²SCAN", "program": "The DFT code and BoltzTraP2 26.3.1", "known_error": "In our tests on 28 metals, its plasma frequencies missed the measured ones by 13% in the median and were mostly too high, most of all in the magnets Fe and FeSn, at 1.7 and 2.6 times the measured."}, "notes": ["BoltzTraP2 interpolated the bands from 108 irreducible k-points. The sums over the Fermi surface are at 300 K, without spin–orbit coupling. The plasma frequency is Drude's, unscreened. All electrons are taken to have one mean free path λ, which isn't calculated. Correlations that make electrons heavier are left out."], "values": {"plasma_frequency_eV": 2.41, "rms_fermi_velocity_1e5_m_per_s": 2.91, "resistivity_times_mean_free_path_1e-16_ohm_m2": 25.7, "lowest_plasma_frequency_eV": 1.81, "highest_plasma_frequency_eV": 3.29, "resistivity_times_mean_free_path_along_best_axis_1e-16_ohm_m2": 14.0, "resistivity_times_mean_free_path_along_worst_axis_1e-16_ohm_m2": 44.1}, "structure": {"cell": {"a": 7.816, "c": 4.004}, "sites": [["Mg", "1a", 0, 0, 0], ["Zr", "3f", 0.4029, 0, 0], ["Zr", "3g", 0.7553, 0, 0.5], ["Bi", "2d", "1/3", "2/3", 0.5]], "relaxed_in": "r²SCAN", "starting_structure": "a calculated one from the Open Quantum Materials Database"}, "ground_state": {"method": "r²SCAN", "program": "dft", "energy_above_hull_meV_per_atom": 72, "magnetic_order": "none"}, "notes_on_the_results": {"notes": ["The plasma frequency is 1.81 eV in the ab plane and 3.29 along c, with a root mean square of 2.41. On their own k-mesh, these sums have 0.62 states per eV and atom at the Fermi level.", "The resistivity times λ is 44.1 × 10⁻¹⁶ Ω m² in the ab plane and 14.0 along c, with a harmonic mean of 25.7."]}, "run_times": {"this_property": ["r²SCAN single point with band energies (9 atoms, 250 k-points, bands at 49 k-points): 17 s on 4 vCPUs (AMD EPYC).", "r²SCAN single point with band energies, 2 runs (9 atoms, 250 k-points): 10 s (bands at 108 k-points) and 23 s (bands at 320 k-points) on 16 vCPUs (AMD EPYC).", "BoltzTraP2, band interpolation and Boltzmann transport, 2 runs (9 atoms, 7 bands): 4 s (49 irreducible k-points) and 4 s (108 irreducible k-points) on 4 vCPUs (AMD EPYC).", "Together these used 10 vCPU-minutes."]}}